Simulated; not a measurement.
{"formula": "LiSrAlF6", "space_group": "P-31c", "property": "relaxed structure and ground state", "method": {"name": "revPBE+D3", "program": "dft", "in_general": "The crystal is relaxed with density functional theory in a plane-wave PAW code, using revPBE+D3, with spin. That is revPBE, a GGA functional, with the D3(BJ) correction for dispersion forces. DFT starts from a learned potential's guess (PET-MAD or PET-OMat) where that lies near the starting structure, and from the starting structure too where the guess goes far. A few collinear magnetic orders are tried wherever a moment survives, and the relaxation keeps the starting symmetry unless such an order lowers it. All this is at 0 K, for perfectly ordered crystals, without zero-point energy, spin–orbit coupling or a Hubbard U."}, "structure": {"cell": {"a": 5.15, "c": 10.322}, "sites": [["Li", "2c", "1/3", "2/3", 0.25], ["Sr", "2b", 0, 0, 0], ["Al", "2d", "2/3", "1/3", 0.25], ["F", "12i", 0.0303, 0.3863, 0.648]], "relaxed_in": "revPBE+D3", "starting_structure": "a calculated one from the Materials Project", "before_relaxation": {"space_group": "P-31c", "cell": {"a": 5.04, "c": 10.247}, "sites": [["Li", "2c", "1/3", "2/3", 0.25], ["Sr", "2b", 0, 0, 0], ["Al", "2d", "2/3", "1/3", 0.25], ["F", "12i", 0.0279, 0.3861, 0.649]]}}, "values": {"volume_Å3_per_atom": 13.17, "density_g_per_cm3": 3.3, "formation_energy_eV_per_atom": -3.534, "band_gap_eV": 7.65, "least_direct_gap_eV": 7.68, "magnetic_order": "none"}, "notes_on_the_results": {"notes": ["Relaxed LiSrAlF₆: space group P-31c, 18 atoms in the primitive cell, 13.17 Å³ per atom, 3.30 g/cm³", "Neighbours: Li has 6 F at 2.04 Å [LiF₆ octahedron, angles 75 to 96°]. Sr has 6 F at 2.45 Å [SrF₆ octahedron, angles 85 to 95°]. Al has 6 F at 1.84 Å [AlF₆ octahedron, angles 85 to 94°]. F has 1 Al at 1.84 Å, 1 Li at 2.04 Å and 1 Sr at 2.45 Å. The shortest Li–Al distance is 2.97 Å, Li–Sr 3.94 Å and Sr–Al 3.94 Å.", "Formation energy: −3.534 eV per atom, from bcc Li (space group Im-3m), fcc Sr (space group Fm-3m), fcc Al (space group Fm-3m) and F₂ molecules.", "Magnetism: no moments survive from a start with parallel spins.", "Band gap (revPBE+D3): 7.65 eV, indirect, from a point near k = (0.22, 0.22, 0.39) to Γ. The least direct gap is 7.68 eV, at Γ. Here k is in the reciprocal axes of the conventional cell."]}, "run_times": {"this_calculation": ["revPBE+D3 single point, 2 runs (18 atoms): 25 s (48 k-points, spin-polarised) and 33 s (196 k-points) on 4 vCPUs (Intel Xeon).", "revPBE+D3 relaxation (18 atoms, 48 k-points, 6 steps): 29 s on 4 vCPUs (Intel Xeon).", "revPBE+D3 single point with band energies, 3 runs (18 atoms, 48 k-points): from 14 s (bands at 21 k-points) to 22 s (bands at 24 k-points) on 4 vCPUs (Intel Xeon), summing to 54 s.", "s-dftd3, D3 dispersion energies at several volumes (18 atoms): 1 s on 4 vCPUs (AMD EPYC).", "Together these used 9.5 vCPU-minutes."]}}